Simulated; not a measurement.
{"formula": "Sr2GaTaO6", "space_group": "I4/m", "property": "band gap under pressure", "method": {"name": "r²SCAN, from cells of slightly less and more volume with the shape and atoms relaxed, at 0 K", "program": "dft", "known_error": "In our tests of r²SCAN on nine mostly stiff crystals without moments, the gap's dE/d ln V was on average 1.0 eV from the measured one and its dE/dP 7 meV per GPa, though a soft crystal's error per GPa can be many times that."}, "notes": ["The slopes leave out spin–orbit coupling, which can change them.", "The remaining notes are on the crystal's structure and ground state.", "In a wide-gap oxide of Ti, V, Nb, Ta, Mo or W, the gap in r²SCAN is typically 0 to 15% below the measured edge of absorption, by our tests.", "With spin–orbit coupling a gap in r²SCAN is usually too narrow, so it needn't be nearer the real one than the gap without."], "caution": "Some of these results are doubtful; see the notes after them.", "values": {"gap_slope_with_pressure_meV_per_GPa": 17.5, "gap_slope_with_log_volume_eV": -3.15, "least_direct_gap_slope_with_log_volume_eV": -3.15, "hydrostatic_bulk_modulus_GPa": 180}, "structure": {"cell": {"a": 5.561, "c": 7.927}, "sites": [["Sr", "4d", 0, 0.5, 0.25], ["Ga", "2a", 0, 0, 0], ["Ta", "2b", 0, 0, 0.5], ["O", "4e", 0, 0, 0.2502], ["O", "8h", 0.2222, 0.2777, 0]], "relaxed_in": "r²SCAN", "starting_structure": "a measured one from the Crystallography Open Database"}, "ground_state": {"method": "r²SCAN", "program": "dft", "energy_above_hull_meV_per_atom": 0, "band_gap_eV": 4.61, "band_gap_with_spin_orbit_eV": 4.5, "magnetic_order": "none"}, "notes_on_the_results": {"notes": ["With 2% less and more volume (steps of 0.02 in ln V), and the shape and atoms relaxed, the pressure changes by +3.76 and −3.44 GPa, which is a bulk modulus of 180 GPa. Each 1% of volume changes a by 0.36% and c by 0.29%.", "The r²SCAN gap changes by +64 meV when squeezed and by −62 meV when stretched, so dE/d ln V is −3.15 eV and dE/dP is 17.5 meV per GPa.", "The gap stays direct, so the least direct gap has nearly the same slope.", "Its elastic constants didn't settle whether the structure is mechanically stable, and these results are for it with its symmetry kept."]}, "run_times": {"this_property": ["r²SCAN relaxation in a fixed cell, 5 runs (10 atoms, 300 k-points): from 7 s (1 step) to 16 s (5 steps) on 16 vCPUs (AMD EPYC), summing to 55 s.", "r²SCAN single point with band energies, 3 runs (10 atoms, 4×4×4 k-mesh): from 6 s (bands at 35 k-points) to 8 s (bands at 44 k-points) on 4 vCPUs (AMD EPYC), summing to 21 s.", "Together these used 16 vCPU-minutes."]}}